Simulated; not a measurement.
{"formula": "Sr2Zn3Sn", "space_group": "Fmmm", "property": "Mössbauer parameters", "of": {"nucleus": "119Sn"}, "method": {"name": "r²SCAN", "program": "dft", "known_error": "In our tests its isomer shifts missed 27 measured ones by 0.12 mm/s on average, and its splittings were typically a quarter off, and too large for tin(II)."}, "notes": ["The parameters are for atoms at rest. Velocities are for the γ ray of 23.87 keV. The splitting has the sign of eQVzz, for the excited level's tabulated quadrupole moment Q of −132 mb (Stone, IAEA, INDC(NDS)-0833, 2021).", "The isomer shift is against CaSnO₃ or SnO₂, from the density at the nucleus by a straight line that is fitted to the measured shifts of 27 sites. How well it ranks similar crystals hasn't been tested.", "Spin–orbit coupling is left out, which can move the gradients at and beside Sn. In our tests it moved some heavy elements' by next to nothing, and Bi's in Bi₂Se₃ by over half."], "structure": {"cell": {"a": 8.566, "b": 9.287, "c": 15.93}, "sites": [["Sr", "8f", 0.25, 0.25, 0.25], ["Sr", "8g", 0.239, 0, 0], ["Zn", "8i", 0, 0, 0.163], ["Zn", "16m", 0, 0.2459, 0.0801], ["Sn", "8i", 0, 0, 0.3357]], "relaxed_in": "r²SCAN", "starting_structure": "a calculated one from the Alexandria database"}, "values": {"sites": {"Sn": {"isomer_shift_mm_per_s": 1.91, "quadrupole_splitting_mm_per_s": 0.03}}}, "ground_state": {"method": "r²SCAN", "program": "dft", "energy_above_hull_meV_per_atom": 63, "magnetic_order": "none"}, "notes_on_the_results": {"notes": ["At Sn, a coarser mesh of k-points changes the quadrupole splitting by 0.01 mm/s.", "So its gradient, in 10²¹ V/m², isn't given as a value: Vzz = −0.40 along b and η = 0.09.", "By Löwdin's projections, Sn's valence shell holds 1.45 s and 3.65 p electrons, of which the p orbital along the axis of Vzz holds 1.21 electrons, and the two across it 1.22 each on average. These counts move charge from anions to cations, so they compare only between sites with like neighbours, and to about 0.03 electron. In our tests an imbalance of under 0.2 electron followed the gradient poorly. In a few test crystals an s electron was worth about +3.6 mm/s of shift, and a p electron −0.4."]}, "run_times": {"this_property": ["r²SCAN single point with electric field gradients, 2 runs (12 atoms): 16 s (288 k-points) and 20 s (600 k-points) on 16 vCPUs (AMD EPYC).", "r²SCAN single point (12 atoms, 288 k-points): 17 s on 16 vCPUs (AMD EPYC).", "Together these used 14 vCPU-minutes."]}}